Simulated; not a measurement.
{"formula": "Li5NbO5", "space_group": "C2/c", "property": "large polarons", "method": {"name": "r²SCAN, by Fröhlich's model and Feynman's solution of it, from the band masses, the Born charges and the vibrations at Γ", "program": "dft", "known_error": "In our tests on six simple semiconductors and halides, the electrons' coupling lay within 20% of the value that follows from measurements in five (listed by Devreese, arXiv:cond-mat/0004497) and was half of it in CuCl (whose measured phonon we took from memory), and holes, edges of d or f bands and compounds of Pb, Bi or Po weren't tested."}, "notes": ["Masses are in electron masses, at the polar phonons' energy from each band edge, and α is the Fröhlich coupling. The model leaves out short-range forces, which can trap a carrier whatever its α.", "Here k is in the reciprocal vectors of the cell that is given.", "The remaining notes are on the crystal's structure and ground state.", "In a wide-gap oxide of Ti, V, Nb, Ta, Mo or W, the gap in r²SCAN is typically 0 to 15% below the measured edge of absorption, by our tests."], "caution": "The crystal's structure or ground state is in some doubt; see the notes after the results.", "values": {"electron_frohlich_coupling": 2.85, "electron_polaron_binding_meV": 241, "electron_polaron_mass_m_e": 2.1, "hole_frohlich_coupling": null, "hole_polaron_binding_meV": null, "hole_polaron_mass_m_e": null, "mean_longitudinal_polar_phonon_meV": 81}, "structure": {"cell": {"a": 5.66, "b": 9.209, "c": 8.948, "beta": 104.25}, "sites": [["Li", "4e", 0, 0.1694, 0.25], ["Li", "8f", 0.1243, 0.3253, 0.0598], ["Li", "8f", 0.1583, 0.1138, 0.5422], ["Nb", "4e", 0, 0.5872, 0.25], ["O", "4e", 0, 0.3852, 0.25], ["O", "8f", 0.1584, 0.3306, 0.6064], ["O", "8f", 0.1863, 0.1123, 0.0878]], "relaxed_in": "r²SCAN", "starting_structure": "a calculated one from the Alexandria database"}, "ground_state": {"method": "r²SCAN", "program": "dft", "energy_above_hull_meV_per_atom": 32, "magnetic_order": "none"}, "notes_on_the_results": {"notes": ["ε∞ is 3.15 and ε₀ is 10.3, and 1/ε∞ − 1/ε₀, as a mean over directions, is 0.217. The longitudinal polar modes that screen most lie between 56 and 103 meV.", "Electrons, at Γ: the conductivity mass is 1.1, and α uses ⟨√m⟩² = 1.0. Summed over the polar modes, α is 2.85, and with a mean phonon of 81 meV the length √(ħ/2mω) is 6.8 Å. The polaron is bound by 241 meV, and its mass is 2.1.", "Holes, at a point near k = (0.02, 0.89, −0.42): the conductivity mass is 4.2, and α uses ⟨√m⟩² = 6.4, over 2 bands. Summed over the polar modes, α is 7.15, and with a mean phonon of 81 meV the length √(ħ/2mω) is 2.7 Å. The polaron is bound by 676 meV, and its mass is 150. With the band's anisotropy, the coupling adds to the polaron's mass, to first order, as α = 10.63 would in a round band. The bands' mixing, which is left out, would make the polaron heavier. By direction and band, the masses run from about 1.3 to 49 or more, so one mass stands for them only roughly. The polaron's binding and mass are unsure, since so strongly coupled a carrier may well trap itself and hop, which a large polaron's model doesn't describe. Many carriers would lie further from the edge than the band was followed, so the conductivity mass and the polaron's mass are rough. None of these numbers for the holes counts as a value, since in r²SCAN another valley at a point near k = (0.04, 0, −0.39), or a flat stretch of the band, lies within 0.05 eV of their edge, and the model leaves that out.", "Each band within 0.12 eV of an edge is calculated out to 0.4 Å⁻¹ from it, and interpolated smoothly between the calculated directions. The conductivity mass is from the carriers' mean squared speed in those bands, by Boltzmann's weights. Their kT is set to two fifths of the phonons' energy, so that a parabolic band's current would be carried at that energy.", "For the coupling and the range of masses, a band is taken as a parabola in each direction, which understates α and the polaron's mass where it flattens further out. Where it doesn't reach the phonons' energy, the parabola is fitted where it comes nearest to that, and is rough. In the coupling, a split-off band counts by its Boltzmann factor at 300 K, or is left out if it's over 0.04 eV away and flat in some direction. A polaron's mass is the conductivity mass times the factor that Feynman's whole solution gives for the ellipsoid that best fits its band.", "The remaining notes are on the crystal's structure and ground state.", "Another structure of this formula, one from the Materials Project in space group C2/m, lies 22 meV per atom below the crystal."]}, "run_times": {"this_property": ["r²SCAN DFPT Γ-point phonons, permittivity and Born charges with their ground state (22 atoms, 45 k-points, further k-points of its own for the field's response): 39 s on 16 vCPUs (AMD EPYC).", "r²SCAN single point with band energies, 2 runs (22 atoms, 45 k-points): 10 s (bands at 105 k-points) and 22 s (bands at 393 k-points) on 16 vCPUs (AMD EPYC).", "r²SCAN single point with band energies, 3 runs (22 atoms, 45 k-points): from 7 s to 9 s (both of those: bands at 10 k-points) on 4 vCPUs (AMD EPYC), summing to 24 s.", "Together these used 21 vCPU-minutes."]}}